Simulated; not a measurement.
{"formula": "Na4GeO3", "space_group": "Cc", "property": "band gap", "method": {"name": "HSE06, without phonons or spin–orbit coupling, but for the values that name the coupling", "program": "dft", "known_error": "In our tests on 31 oxides and halides of Zn, Cd, Ga, In, Ge, Sn or Sb, HSE06's gap was nearly always narrower than the measured one, by 0.55 eV on average."}, "notes": ["Coordinates of k are in the reciprocal axes of the conventional cell."], "structure": {"cell": {"a": 5.621, "b": 16.082, "c": 5.713, "beta": 110.53}, "sites": [["Na", "4a", 0, 0.0344, 0], ["Na", "4a", 0.0249, 0.1506, 0.4386], ["Na", "4a", 0.4632, 0.2586, 0.4731], ["Na", "4a", 0.4828, 0.0458, 0.4709], ["Ge", "4a", 0.4684, 0.1399, 0.9976], ["O", "4a", 0.2106, 0.432, 0.6954], ["O", "4a", 0.2518, 0.0708, 0.7633], ["O", "4a", 0.2789, 0.1577, 0.1995]], "relaxed_in": "r²SCAN", "starting_structure": "a calculated one from the Open Quantum Materials Database"}, "values": {"band_gap_eV": 2.76, "gap_type": "indirect", "valence_top_at": "Γ", "conduction_bottom_at": "zone-boundary point k = (0.5, 0.5, −0.5)", "least_direct_gap_eV": 2.94, "least_direct_gap_at": "zone-boundary point k = (0.5, 0.5, −0.5)", "band_gap_with_spin_orbit_eV": 2.76}, "ground_state": {"method": "r²SCAN", "program": "dft", "energy_above_hull_meV_per_atom": 14, "band_gap_eV": 2.24, "magnetic_order": "none"}, "notes_on_the_results": {"notes": ["Spin–orbit coupling doesn't change the gap in r²SCAN on this structure, and so is taken not to change HSE06's."]}, "run_times": {"this_property": ["HSE06 single point with band energies (16 atoms, 48 k-points, bands at 1 k-point): 14 s on 16 vCPUs (AMD EPYC).", "r²SCAN+SOC single point with band energies (16 atoms, 48 k-points, with a search for the band edges over many further k-points): 46 s on 16 vCPUs (Intel Xeon).", "Together these used 16 vCPU-minutes.", "Of these, the runs added for a study of the band edges with spin–orbit coupling (methods run: r²SCAN+SOC) used 12 vCPU-minutes.", "A calculation may also rest on runs that weren't added for it."]}}